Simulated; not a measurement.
{"formula": "HgIn", "space_group": "R-3m", "property": "surface energy and work function", "of": {"face": "(1 0 -1 1)", "terminations": ["In, with Hg at 1.56 Å beneath it as cut", "Hg, with In at 1.56 Å beneath it as cut"]}, "method": {"name": "r²SCAN on a slab", "program": "dft", "known_error": "In our r²SCAN tests, work functions were 0.2 eV too low on average and up to 0.7 (37 faces of 16 crystals), and five elements' mean surface energies within 21% of measurement; compounds' are untested."}, "notes": ["The surface stress is rough: in our test on one face of a metal, it went from 0.8 to 1.9 N/m with the mesh and the thickness.", "The cut breaks 18.2 Hg–In (3.04 Å) and 12.1 In–In (3.71 Å) bonds per nm², for the two new faces together.", "The slab's two sides differ, so its energy and stress are their means, and any pair of numbers is in the order of the terminations.", "The slab is bare and stoichiometric. A learned potential (PET-OMat) chose its cut and starting positions, from which r²SCAN relaxed it, with its middle held. A reconstruction may have been missed, and no other thickness was tried.", "The values leave out spin–orbit coupling."], "caution": "The crystal's structure or ground state is in some doubt; see the notes after the results.", "values": {"mean_surface_energy_J_per_m2": 0.45, "work_function_eV": [3.93, 4.12], "mean_tensile_surface_stress_averaged_over_directions_N_per_m": 0.2, "outer_atoms_move_out_from_slab_middle_A": [{"In": -0.17}, {"Hg": 0.03}]}, "structure": {"cell": {"a": 3.714, "c": 12.943}, "sites": [["Hg", "3a", 0, 0, 0], ["In", "3b", 0, 0, 0.5]], "relaxed_in": "r²SCAN", "starting_structure": "a measured one from the Crystallography Open Database", "slab": {"atoms": 10, "thickness_A": 15.6, "surface_cell": {"a": 3.71, "b": 4.82, "gamma": 112.7}}}, "ground_state": {"method": "r²SCAN", "program": "dft", "energy_above_hull_meV_per_atom": 0, "magnetic_order": "none"}, "notes_on_the_results": {"notes": ["Another cut of this face gives 0.44 J/m².", "The remaining notes are on the crystal's structure and ground state.", "Its volume ends 6% larger than in the measured structure from which it began, which is beyond the usual error."]}, "run_times": {"this_property": ["The learned potential PET-OMat, first guess at the structure, which DFT may not use (2 atoms): 8 s on 4 vCPUs (AMD EPYC).", "The learned potential PET-OMat, screening and relaxations of candidate slabs, 3 runs (at most 112 atoms): from 24 s (1 face) to 2.7 min (12 faces) on 16 vCPUs (AMD EPYC), summing to 3.6 min.", "r²SCAN relaxation in a fixed cell, 4 runs (cell with vacuum): from 13 s (10 atoms, 100 k-points, 4 steps) to 33 s (16 atoms, 60 k-points, 11 steps) on 16 vCPUs (AMD EPYC), summing to 99 s.", "r²SCAN relaxation in a fixed cell (8 atoms, 100 k-points, cell with vacuum, 4 steps): 34 s on 4 vCPUs (Intel Xeon).", "r²SCAN single point, 5 runs: from 14 s (10 atoms, 225 k-points, cell with vacuum) to 22 s (20 atoms, 105 k-points, cell with vacuum) on 16 vCPUs (AMD EPYC), summing to 86 s.", "r²SCAN single point, 5 runs: from 36 s (8 atoms, 225 k-points, cell with vacuum) to 1.7 min (4 atoms, 2,205 k-points) on 4 vCPUs (Intel Xeon), summing to 5.5 min.", "Together these used 2.2 vCPU-hours.", "These runs were for 5 cuts of its faces together."]}}